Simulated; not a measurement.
{"formula": "Ti4MnIr", "space_group": "P4/mmm", "property": "plasma frequency and Fermi velocity", "method": {"name": "r²SCAN", "program": "The DFT code and BoltzTraP2 26.3.1", "known_error": "In our tests on 28 metals, its plasma frequencies missed the measured ones by 13% in the median and were mostly too high, most of all in the magnets Fe and FeSn, at 1.7 and 2.6 times the measured."}, "notes": ["BoltzTraP2 interpolated the bands from 135 irreducible k-points. The sums over the Fermi surface are at 300 K, without spin–orbit coupling. The plasma frequency is Drude's, unscreened. All electrons are taken to have one mean free path λ, which isn't calculated. Correlations that make electrons heavier are left out.", "These are the figures of the magnetic order that is given, and can change much with that order.", "The remaining notes are on the crystal's structure and ground state.", "r²SCAN can give a metal moments that are too large, or that the real one lacks, and can choose the wrong order."], "structure": {"cell": {"a": 3.062, "c": 9.619}, "sites": [["Ti", "2g", 0, 0, 0.3361], ["Ti", "2h", 0.5, 0.5, 0.1514], ["Mn", "1a", 0, 0, 0], ["Ir", "1d", 0.5, 0.5, 0.5]], "relaxed_in": "r²SCAN", "starting_structure": "a calculated one from the Alexandria database"}, "values": {"plasma_frequency_eV": 3.57, "rms_fermi_velocity_1e5_m_per_s": 2.74, "resistivity_times_mean_free_path_1e-16_ohm_m2": 10.9, "lowest_plasma_frequency_eV": 1.4, "highest_plasma_frequency_eV": 4.26, "resistivity_times_mean_free_path_along_best_axis_1e-16_ohm_m2": 7.62, "resistivity_times_mean_free_path_along_worst_axis_1e-16_ohm_m2": 75.1}, "ground_state": {"method": "r²SCAN", "program": "dft", "energy_above_hull_meV_per_atom": 69, "magnetic_order": "antiferromagnetic"}, "notes_on_the_results": {"notes": ["The plasma frequency is 4.26 eV in the ab plane and 1.40 along c, with a root mean square of 3.57. On their own k-mesh, these sums have 0.98 states per eV and atom at the Fermi level.", "The resistivity times λ is 7.62 × 10⁻¹⁶ Ω m² in the ab plane and 75.1 along c, with a harmonic mean of 10.9."]}, "run_times": {"this_property": ["r²SCAN single point with band energies, 3 runs (12 atoms, 512 k-points, spin-polarised): from 16 s (bands at 63 k-points) to 39 s (bands at 320 k-points) on 16 vCPUs (AMD EPYC), summing to 79 s.", "BoltzTraP2, band interpolation and Boltzmann transport, 2 runs (12 atoms): 6 s (28 bands, 135 irreducible k-points) and 7 s (26 bands, 63 irreducible k-points) on 4 vCPUs (AMD EPYC).", "Together these used 22 vCPU-minutes."]}}